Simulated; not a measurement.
{"formula": "Rb2Pt2Cd", "space_group": "R-3m", "property": "optical response and colour of a metal", "method": {"name": "r²SCAN+rVV10", "program": "dft", "known_error": "In our tests on 21 metals, its reflectance near 633 nm missed the measured one by 4 percentage points in the median, but by 19 to 28 in copper, TiN and AuAl₂, and in an earlier test by 38 in VN."}, "notes": ["The spectrum is that of independent particles, without local fields or spin–orbit coupling. The free electrons' damping isn't calculated, but taken as 0.1 eV. The transitions between bands are smeared by 0.1 eV, and their lifetimes, which would smooth peaks and dips, are left out.", "A reflectance is a flat surface's at normal incidence, and the colour is that of its mirror reflection in daylight. They and ε are means over polarisations. The film is free-standing and has that mean ε, and the sunlight is AM1.5G. The sphere is far smaller than the wavelength, and a value for a range is a mean over photon energy. The dip is the lowest clear local minimum from 390 to 750 nm, and its place is only rough.", "Local fields would change ε most for light polarised perpendicular to its layers.", "The lowest plasmon is taken as the first energy at which ε₁ rises through zero with an ε₂ under 2, or under 5 if that zero is sharp. The strongest peak of energy loss can lie far higher."], "values": {"unscreened_plasma_energy_of_free_electrons_eV": 4.11, "least_unscreened_plasma_energy_over_polarisations_eV": 2.26, "polarisation_of_plasmon_and_onset": "across c", "lowest_plasmon_eV": 5.72, "interband_onset_eV": null, "reflectance_percent": {"450 nm": 28, "550 nm": 40, "633 nm": 43, "650 nm": 43}, "permittivity_at_633_nm": {"ε1": -3.5, "ε2": 4.7}, "dip_in_reflectance": {"wavelength_nm": 390, "reflectance_percent": 24}, "interband_ε2": {"0.5 eV": 14, "0.75 eV": 5.3, "1 eV": 4.9, "1.25 eV": 6.8, "1.5 eV": 7.0, "2 eV": 4.2, "3 eV": 3.1, "5 eV": 2.6}, "plasmonic_quality_−ε1/ε2_at_633_nm": 0.74, "colour_CIELAB": {"L*": 69, "a*": 0, "b*": 14, "C*": 14}, "sunlight_absorbed_by_an_opaque_piece_percent": 52, "daylight_through_a_10_nm_film_percent": 68, "width_of_hyperbolic_range_eV": 0.0, "absorption_of_a_small_sphere_in_water_um2_per_um3": {"400 to 700 nm": 36, "700 to 1350 nm": 16}, "mean_interband_ε2_from_800_to_2500_nm": 6.8}, "structure": {"cell": {"a": 4.662, "c": 31.445}, "sites": [["Rb", "6c", 0, 0, 0.4244], ["Pt", "6c", 0, 0, 0.3265], ["Cd", "3a", 0, 0, 0]], "relaxed_in": "r²SCAN+rVV10", "starting_structure": "a calculated one from the Alexandria database"}, "ground_state": {"method": "r²SCAN+rVV10", "program": "dft", "energy_above_hull_meV_per_atom": 74, "magnetic_order": "none"}, "notes_on_the_results": {"notes": ["The free electrons' plasma energy is 4.11 eV (4.8 across c and 2.3 along c). The plasmon is given for light polarised across c, where the crystal conducts best. With the transitions between bands, the lowest plasmon lies at 5.72 eV, where that polarisation's ε₁ rises through zero and ε₂, with the free electrons' part, is 1.1. By axis, the lowest plasmons are: 5.72 eV across c and 1.41 eV along c.", "Up to 8 eV, the mean ε₂ of the transitions between bands has local peaks of 7.3 at 1.4 eV and 3.5 at 3.4 eV. For light polarised across c, the ε₂ of the transitions between bands is already over 1 at 0.3 eV, the lowest energy that is looked at, so no onset is given. A clear window, in which it stays under 1 just above the plasmon, is looked for only where the plasmon lies under 5 eV.", "At 633 nm, by axis, ε is −6.2 + 6.6i across c and 1.9 + 1.0i along c. Depending on the polarisation, it reflects 62% across c and 5% along c, a contrast of 56 points by the unrounded values.", "Between 0.5 and 5 eV, a small sphere of it in water absorbs with its most prominent peak at 4.07 eV, where its cross-section for each volume is 69 μm² per μm³ and ε is −1.3 + 2.7i for the polarisation that absorbs most. The sphere's plasmon needs ε₁ near −3.5 and a small ε₂.", "From 1.42 eV to 5.72 eV, ε₁ is negative for one polarisation and positive for another. But to count as hyperbolic it has to be larger in size than ε₂ in both, and no such range is 0.05 eV wide. Within that stretch it comes nearest at 2.12 eV, where ε is −4.9 + 5.1i across c and 2.4 + 1.0i along c."]}, "run_times": {"this_property": ["r²SCAN+rVV10 single point with independent-particle optics (5 atoms, 392 k-points, 101 bands, k·p interpolation between the k-points): 78 s on 4 vCPUs (Intel Xeon)."]}}